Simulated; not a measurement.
{"formula": "TlBa2YCu2O7", "space_group": "P4/mmm", "property": "a calculation that gave no result", "of": {"calculation": "the spins' linear response", "settings": {"transition": "Néel", "functional": "r2SCAN"}}, "method": {"name": "the spins' linear response, for the crystal as relaxed in r²SCAN+U (U = 3 eV on Cu)", "program": "dft"}, "notes": ["The remaining notes are on the crystal's structure and ground state.", "In our tests on ten oxides and oxychlorides of divalent Cu, the gap in r²SCAN with a U missed measured ones by 0.4 eV on average, and was from 1.0 too narrow to 0.4 too wide.", "r²SCAN+U can choose the wrong magnetic order, or give one to a crystal that really has none.", "Where Cu is beyond divalent, the gap and the moments can be false: r²SCAN with a U gave both to LaCuO₃, whose films are paramagnetic metals (Wang et al., arXiv:2504.07369, 2025)."], "structure": {"cell": {"a": 3.851, "c": 12.558}, "sites": [["Tl", "1a", 0, 0, 0], ["Ba", "2h", 0.5, 0.5, 0.2073], ["Y", "1d", 0.5, 0.5, 0.5], ["Cu", "2g", 0, 0, 0.3718], ["O", "1c", 0.5, 0.5, 0], ["O", "2g", 0, 0, 0.1651], ["O", "4i", 0, 0.5, 0.3865]], "relaxed_in": "r²SCAN+U (U = 3 eV on Cu)", "starting_structure": "a calculated one from the Materials Project"}, "ground_state": {"method": "r²SCAN+U", "program": "dft", "energy_above_hull_meV_per_atom": 0, "magnetic_order": "antiferromagnetic"}, "notes_on_the_results": {"notes": ["The calculation in r²SCAN gave no ordering temperature. The response leaves out the U with which the crystal was relaxed. The response couldn't be completed, as happens where a moment dies on the finer mesh or the state is unstable, so there are no values."]}, "run_times": {"this_calculation": ["r²SCAN single point (26 atoms, 75 k-points, spin-polarised, light settings): 25 s on 16 vCPUs (AMD EPYC).", "r²SCAN single point with exchange couplings, stopped by an error (26 atoms, 72 k-points, spin-polarised): 3.2 min on 16 vCPUs (AMD EPYC).", "Together these used 58 vCPU-minutes."]}}